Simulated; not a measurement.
{"formula": "ScNiIrSi2", "space_group": "I-4m2", "property": "plasma frequency and Fermi velocity", "method": {"name": "r²SCAN", "program": "The DFT code and BoltzTraP2 26.3.1", "known_error": "In our tests on 28 metals, its plasma frequencies missed the measured ones by 13% in the median and were mostly too high, most of all in the magnets Fe and FeSn, at 1.7 and 2.6 times the measured."}, "notes": ["BoltzTraP2 interpolated the bands from 620 irreducible k-points. The sums over the Fermi surface are at 300 K, without spin–orbit coupling. The plasma frequency is Drude's, unscreened. All electrons are taken to have one mean free path λ, which isn't calculated. Correlations that make electrons heavier are left out.", "These are the figures of the magnetic order that is given, and can change much with that order."], "caution": "The crystal's structure or ground state is in some doubt; see the notes after the results.", "structure": {"cell": {"a": 3.856, "c": 9.878}, "sites": [["Sc", "2a", 0, 0, 0], ["Ni", "2c", 0, 0.5, 0.25], ["Ir", "2d", 0, 0.5, 0.75], ["Si", "4e", 0, 0, 0.383]], "relaxed_in": "r²SCAN", "starting_structure": "a calculated one from the Open Quantum Materials Database"}, "values": {"plasma_frequency_eV": 3.51, "rms_fermi_velocity_1e5_m_per_s": 3.99, "resistivity_times_mean_free_path_1e-16_ohm_m2": 18.4, "lowest_plasma_frequency_eV": 3.0, "highest_plasma_frequency_eV": 4.36, "resistivity_times_mean_free_path_along_best_axis_1e-16_ohm_m2": 13.4, "resistivity_times_mean_free_path_along_worst_axis_1e-16_ohm_m2": 22.5}, "ground_state": {"method": "r²SCAN", "program": "dft", "energy_above_hull_meV_per_atom": 33, "magnetic_order": "antiferromagnetic"}, "notes_on_the_results": {"notes": ["The plasma frequency is 3.00 eV in the ab plane and 4.36 along c, with a root mean square of 3.51. On their own k-mesh, these sums have 0.43 states per eV and atom at the Fermi level.", "The resistivity times λ is 22.5 × 10⁻¹⁶ Ω m² in the ab plane and 13.4 along c, with a harmonic mean of 18.4.", "The remaining notes are on the crystal's structure and ground state.", "DFT often gives a metal weak moments that the real one lacks, so this one's may not be real."]}, "run_times": {"this_property": ["r²SCAN single point with band energies, 5 runs (10 atoms, 600 k-points, spin-polarised): from 29 s (bands at 100 k-points) to 50 s (bands at 320 k-points) on 16 vCPUs (AMD EPYC), summing to 3.7 min.", "BoltzTraP2, band interpolation and Boltzmann transport, 3 runs (10 atoms, 14 bands): from 5 s (100 irreducible k-points) to 9 s (620 irreducible k-points) on 4 vCPUs, summing to 22 s.", "Together these used 61 vCPU-minutes."]}}